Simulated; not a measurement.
{"formula": "LaPdAs2", "space_group": "Cmcm", "property": "plasma frequency and Fermi velocity", "method": {"name": "r²SCAN", "program": "The DFT code and BoltzTraP2 26.3.1", "known_error": "In our tests on 28 metals, its plasma frequencies missed the measured ones by 13% in the median and were mostly too high, most of all in the magnets Fe and FeSn, at 1.7 and 2.6 times the measured."}, "notes": ["BoltzTraP2 interpolated the bands from 3864 irreducible k-points. The sums over the Fermi surface are at 300 K, without spin–orbit coupling. The plasma frequency is Drude's, unscreened. All electrons are taken to have one mean free path λ, which isn't calculated. Correlations that make electrons heavier are left out."], "caution": "The crystal's structure or ground state is in some doubt; see the notes after the results.", "values": {"plasma_frequency_eV": 4.61, "rms_fermi_velocity_1e5_m_per_s": 6.55, "resistivity_times_mean_free_path_1e-16_ohm_m2": 16.9, "lowest_plasma_frequency_eV": 2.26, "highest_plasma_frequency_eV": 6.51, "resistivity_times_mean_free_path_along_best_axis_1e-16_ohm_m2": 9.42, "resistivity_times_mean_free_path_along_worst_axis_1e-16_ohm_m2": 51.0}, "structure": {"cell": {"a": 4.44, "b": 16.433, "c": 4.76}, "sites": [["La", "4c", 0, 0.1092, 0.25], ["Pd", "4c", 0, 0.3173, 0.25], ["As", "4c", 0, 0.4692, 0.25], ["As", "4c", 0, 0.7459, 0.25]], "relaxed_in": "r²SCAN", "starting_structure": "a calculated one from the Alexandria database"}, "ground_state": {"method": "r²SCAN", "program": "dft", "energy_above_hull_meV_per_atom": 65, "magnetic_order": "none"}, "notes_on_the_results": {"notes": ["The plasma frequency is 6.51 eV along c, 4.03 along a and 2.26 along b, with a root mean square of 4.61. On their own k-mesh, these sums have 0.41 states per eV and atom at the Fermi level.", "The resistivity times λ is 9.42 × 10⁻¹⁶ Ω m² along c, 19.2 along a and 51.0 along b, with a harmonic mean of 16.9.", "The remaining notes are on the crystal's structure and ground state.", "Learned potentials relaxed some other structures of this formula and put them higher, and DFT didn't calculate them, so one may still be lower."]}, "run_times": {"this_property": ["r²SCAN single point with band energies (8 atoms, 280 k-points, bands at 96 k-points): 22 s on 4 vCPUs (AMD EPYC).", "r²SCAN single point with band energies, 10 runs (8 atoms, 280 k-points): from 10 s (bands at 212 k-points) to 30 s (bands at 1,288 k-points) on 16 vCPUs (AMD EPYC), summing to 3.5 min.", "BoltzTraP2, band interpolation and Boltzmann transport, 4 runs (8 atoms, 5 bands): from 5 s (96 irreducible k-points) to 12 s (1,388 irreducible k-points) on 4 vCPUs (AMD EPYC), summing to 27 s.", "BoltzTraP2, band interpolation and Boltzmann transport (8 atoms, 5 bands, 3,864 irreducible k-points): 52 s on 32 vCPUs (AMD EPYC).", "Together these used 86 vCPU-minutes."]}}